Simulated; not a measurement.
{"formula": "ZnS", "space_group": "P6_3mc", "property": "Pockels effect", "method": {"name": "r²SCAN perturbation theory for χ⁽²⁾, the Raman tensors, the Born charges and the vibrations at Γ, in a clamped cell at 0 K and at low optical frequency", "program": "The DFT code, with our own scripts for combining those by Veithen, Gonze and Ghosez's formula", "known_error": "The error of these figures isn't known, since our tests against measurement counted no such run."}, "notes": ["The remaining notes are on the crystal's structure and ground state.", "The gap in r²SCAN is typically 20 to 30% too narrow, by our tests."], "caution": "Some of these results are doubtful; see the notes after them.", "structure": {"cell": {"a": 3.809, "c": 18.688}, "sites": [["Zn", "2a", 0, 0, 0], ["Zn", "2b", "1/3", "2/3", 0.1668], ["Zn", "2b", "1/3", "2/3", 0.8332], ["S", "2a", 0, 0, 0.1251], ["S", "2b", "1/3", "2/3", 0.2916], ["S", "2b", "1/3", "2/3", 0.9581]], "relaxed_in": "r²SCAN", "starting_structure": "a calculated one from the Materials Project"}, "values": {"largest_r_pm_per_V": null, "largest_n3r_pm_per_V": null, "largest_n3r_over_the_permittivity_along_the_field_pm_per_V": null}, "ground_state": {"method": "r²SCAN", "program": "dft", "energy_above_hull_meV_per_atom": 0, "magnetic_order": "none"}, "notes_on_the_results": {"notes": ["This run failed a check, so its figures are only in these notes, as calculated, and aren't given as values. The program's own bound on the numerical error of its third-order response, in r²SCAN, stayed over a quarter of the largest entry on the meshes that were tried.", "The electrons' response keeps r²SCAN's own gap, which is about 2.7 eV on its k-mesh, though a mesh can miss the band edges. The cell is clamped, as above its acoustic resonances, so the part that a piezoelectric strain adds is left out.", "r in pm/V, with its electrons' and its ions' parts in brackets, and x along a and z along c: r₃₃ = −1.97 (−1.53, −0.44), r₁₃ = +0.99 (+0.72, +0.26), r₅₁ = +0.97 (+0.71, +0.26), and symmetry gives the rest.", "The largest coefficient for any polarisation of the light and direction of the field is 1.97 pm/V, for light polarised along c and a field along c. The clamped permittivity along that field is 8.59.", "Of that coefficient, taken as positive, the electrons give +1.53 pm/V and the ions +0.44. The ions' largest part comes from the vibration at 272 cm⁻¹ (+0.44 pm/V, with its kinetic energy 67% on S and 33% on Zn).", "The electrons' refractive index n at low frequency is 2.326 for light polarised across c and 2.344 along it. A field E changes the refractive index n by −n³rE/2.", "The product n³r reaches 25.4 pm/V, for about the same light and field as r.", "The ratio of n³r to the clamped permittivity along the field reaches 2.95 pm/V, for about the same light and field as r.", "The k-points, the basis and the real-space grids leave an error of up to about 204% of the largest entry of χ⁽²⁾ or of the Raman tensors. That is the program's own bound, whose part from the k-points was 2 to 25 times the true error in our tests."]}, "run_times": {"this_property": ["r²SCAN DFPT Raman tensors and χ⁽²⁾ with their ground state, 2 runs (12 atoms, 128-point k-mesh for the field's response in a reduced basis): 4.2 min (128 k-points) and 9.9 min (72 k-points) on 16 vCPUs (AMD EPYC).", "r²SCAN DFPT Γ-point phonons, permittivity and Born charges with their ground state (12 atoms, 98 k-points, 128-point k-mesh for the field's response in a reduced basis): 1.9 min on 16 vCPUs (AMD EPYC).", "Together these used 4.3 vCPU-hours."]}}